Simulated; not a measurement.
{"formula": "La3CTe2", "space_group": "C2/c", "property": "plasma frequency and Fermi velocity", "method": {"name": "r²SCAN+rVV10", "program": "The DFT code and BoltzTraP2 26.3.1", "known_error": "In our tests on 28 metals, its plasma frequencies missed the measured ones by 13% in the median and were mostly too high, most of all in the magnets Fe and FeSn, at 1.7 and 2.6 times the measured."}, "notes": ["BoltzTraP2 interpolated the bands from 1307 irreducible k-points. The sums over the Fermi surface are at 300 K, without spin–orbit coupling. The plasma frequency is Drude's, unscreened. All electrons are taken to have one mean free path λ, which isn't calculated. Correlations that make electrons heavier are left out."], "values": {"plasma_frequency_eV": 2.54, "rms_fermi_velocity_1e5_m_per_s": 4.09, "resistivity_times_mean_free_path_1e-16_ohm_m2": 32.3, "lowest_plasma_frequency_eV": 2.18, "highest_plasma_frequency_eV": 2.71, "resistivity_times_mean_free_path_along_best_axis_1e-16_ohm_m2": 29.0, "resistivity_times_mean_free_path_along_worst_axis_1e-16_ohm_m2": 41.8}, "structure": {"cell": {"a": 14.189, "b": 6.369, "c": 8.227, "beta": 106.74}, "sites": [["La", "4e", 0, 0.0515, 0.25], ["La", "8f", 0.1295, 0.4986, 0.5659], ["C", "4e", 0, 0.4432, 0.25], ["Te", "8f", 0.1792, 0.0017, 0.0893]], "relaxed_in": "r²SCAN+rVV10", "starting_structure": "a calculated one from the Alexandria database"}, "ground_state": {"method": "r²SCAN+rVV10", "program": "dft", "energy_above_hull_meV_per_atom": 90, "magnetic_order": "none"}, "notes_on_the_results": {"notes": ["The plasma frequency is 2.71 eV at 9° from c, 2.70 along b and 2.18 at 9° from the normal to the bc plane, with a root mean square of 2.54. On their own k-mesh, these sums have 0.44 states per eV and atom at the Fermi level.", "The resistivity times λ is 29.0 × 10⁻¹⁶ Ω m² along b, 29.1 at 8° from c and 41.8 at 8° from the normal to the bc plane, with a harmonic mean of 32.3."]}, "run_times": {"this_property": ["r²SCAN+rVV10 single point with band energies, 7 runs (12 atoms, 144 k-points): from 17 s (bands at 72 k-points) to 89 s (bands at 494 k-points) on 16 vCPUs, summing to 6.1 min.", "BoltzTraP2, band interpolation and Boltzmann transport, 4 runs (12 atoms, 5 bands): from 2 s (72 irreducible k-points) to 6 s (1,307 irreducible k-points) on 4 vCPUs (Intel Xeon), summing to 13 s.", "Together these used 98 vCPU-minutes."]}}